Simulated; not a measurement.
{"material": "amorphous SiO₂/largely crystalline HfO₂ with an oxide layer of 75% Yb and 25% Ba", "family": "dipole layers between amorphous silica and largely crystalline hafnia", "design": {"dopant": "Ba", "codopant": "Yb", "share": 75}, "added_cations_1e14_per_cm2": {"Ba": 1.81, "Yb": 5.44}, "method": "Learned potentials made this structure. NEP89 quenched the two films, and PET-MAD relaxed them, and then, with every mass set to 25 u, melted the middle of the stack at 5000 K, held it at 3200 K for 4.5 ps, cooled it to 1400 K in 9 ps and then to 100 K, and relaxed it. r²SCAN in VASP at 420 eV (PAW, Γ point, dipole correction) then relaxed it for up to 12 steps, towards 0.12 eV/Å. Atoms tagged 0 stayed where the potentials put them, and those tagged 2 moved as one body. A threshold shift is the vacuum step of a blank, which is the same stack with a layer of HfO₂, less this stack's. The learned potential is poor for open 4f shells, so it melted Lu in place of Yb, and only the DFT relaxation tells the two apart. There Yb is trivalent, with its 4f electrons held in the core, so their levels are left out of the gap. Our DFT code has no PAW file of Eu, Gd or Yb with 4f in the core, so VASP calculated these cells. The undoped ones are our DFT code's.", "check_against_measurements": "This method missed its check: for six elements, differences between mean shifts were 0.32 V off, where 0.25 was allowed and predicting no change gives 0.44. That supports a large change's direction, and not its size. The other quantities are unchecked. No measured shift was compared for Ba. No measured shift was compared for Yb.", "limits": "There is no silicon channel, gate metal or fixed charge, and the layer was put at the interface by hand. The potentials have no explicit long-range electrostatics. PET-MAD's energies favour large dipoles more than r²SCAN's do, so it probably exaggerates differences between layers. The slab's free faces can set its gap. The melt's height is fixed by an assumed volume for each oxide, which the added thickness mostly repeats.", "note": "This is one small glass. Its step scatters from glass to glass by 0.6 to 1.2 V, depending on the layer, so only the mean of many is a prediction. A state's shares are of its weight inside VASP's PAW spheres, and another division would give other shares.", "zero_of_the_shifts": "The blank only adds HfO₂ to HfO₂, which should shift nothing, yet its vacuum step lies 0.26 ± 0.05 V from that of the stack with no layer, for an unknown cause. So the zero of these shifts is unsure by about that much, and those from the blank were mostly more negative than the measured ones.", "threshold_shift_of_all_cells_V": {"mean": -0.688, "standard_error": 0.084, "cells": 128, "mean_from_the_stack_with_no_layer": -0.423}, "r2SCAN": {"vacuum_step_hafnia_less_silica_eV": -0.863, "slab_gap_eV": 4.557, "highest_filled_state_shares": {"Si": 0.0, "O": 0.93, "Hf": 0.05, "Yb": 0.02, "Ba": 0.0}, "lowest_empty_state_shares": {"Si": 0.02, "O": 0.2, "Hf": 0.68, "Yb": 0.09, "Ba": 0.01}, "threshold_shift_V": 0.242, "largest_force_left_eV_per_angstrom": 0.137, "dopants": {"Ba": {"effective_coordination_number": 6.61, "oxygen_bond_angstrom": 2.799, "share_of_its_oxygens_on_Si": 0.71, "share_of_its_oxygens_on_Hf": 0.43}, "Yb": {"effective_coordination_number": 5.19, "oxygen_bond_angstrom": 2.186, "share_of_its_oxygens_on_Si": 0.55, "share_of_its_oxygens_on_Hf": 0.48}}, "Si_O_Si_bridges": 39, "oxygens_on_one_Si": 18, "O_O_bonds": 0}, "structure_from_the_learned_potentials": {"cell_angstrom": [10.5, 10.5, 30.0], "elements": "Si O O Si Si O O O O Si O O O Si O Si O Si O O O O Si O Si Si Si Si O O Si O O O Si Si Si Si O O O O Si O O O Si O O O O O O O O Si O O O O O O O O O Si O Si O Si O Si O O O Hf O O Hf O Hf Hf Hf O O Hf Hf O Hf O O O Hf O Hf O O O O O Hf Hf O O Hf O Hf O O O O O O Hf Hf O O Hf O O O O O Hf O Hf O O O Hf O Hf O O O Hf Hf O O Hf O O O O Yb O O Yb O O O O O Yb Yb O O Yb Ba O Ba Yb O", "tags": "0111101011101010110111000111001100110100100001010011111111011110001000012122112121212112222112111121222122111121111221221211222222122112121121211111111111111111111", "positions_angstrom": [[6.169, 8.598, 8.775], [10.183, 0.338, 12.227], [10.273, 3.135, 10.087], [9.072, 10.209, 11.18], [0.101, 3.526, 17.037], [3.147, 6.063, 7.016], [1.667, 4.839, 11.151], [7.966, 6.501, 6.272], [5.358, 7.797, 9.986], [6.318, 9.468, 12.792], [10.09, 9.766, 16.595], [3.481, 0.656, 8.435], [9.384, 4.556, 17.099], [1.668, 5.991, 7.706], [4.92, 8.956, 12.105], [1.436, 3.488, 6.406], [2.47, 5.391, 13.644], [1.266, 0.816, 12.632], [7.749, 8.847, 8.966], [5.644, 4.089, 16.863], [5.193, 1.14, 10.425], [2.919, 7.431, 11.252], [9.06, 3.06, 6.752], [9.16, 4.525, 7.397], [2.323, 1.757, 8.623], [7.912, 4.419, 13.869], [7.883, 6.985, 12.657], [1.696, 6.482, 10.763], [2.502, 4.258, 5.393], [5.231, 5.897, 5.616], [8.768, 7.835, 9.746], [9.566, 4.275, 13.922], [0.892, 1.212, 9.145], [1.892, 6.64, 9.186], [4.522, 7.558, 11.369], [9.296, 0.679, 16.46], [6.396, 6.218, 6.76], [4.043, 5.026, 13.201], [6.425, 4.864, 7.697], [9.197, 1.808, 7.786], [7.465, 5.396, 12.66], [5.918, 7.503, 7.615], [6.14, 3.351, 7.12], [2.119, 2.193, 7.071], [5.834, 2.175, 8.189], [2.547, 2.807, 9.879], [3.899, 4.96, 6.043], [4.771, 6.157, 12.236], [10.445, 3.09, 5.812], [4.702, 3.563, 6.371], [7.518, 2.868, 13.8], [1.071, 2.47, 12.252], [0.386, 6.917, 11.522], [10.224, 2.128, 16.212], [5.781, 0.276, 13.567], [1.26, 3.311, 10.793], [9.138, 7.162, 13.638], [8.798, 0.922, 10.149], [7.493, 2.953, 6.237], [4.561, 5.268, 14.792], [8.036, 7.2, 11.047], [9.761, 8.979, 10.385], [1.105, 0.552, 14.223], [9.209, 6.753, 8.603], [0.376, 6.528, 6.785], [5.028, 0.92, 8.854], [6.826, 8.024, 13.39], [9.854, 1.72, 9.268], [5.696, 10.062, 8.354], [9.309, 6.097, 7.155], [1.32, 4.409, 7.766], [5.799, 5.329, 15.886], [7.45, 10.118, 22.789], [4.048, 8.474, 18.978], [2.196, 2.382, 24.554], [5.7, 3.754, 23.079], [1.51, 4.24, 16.591], [9.162, 6.212, 20.749], [3.952, 6.337, 24.182], [2.234, 8.702, 20.94], [2.2, 3.752, 23.081], [5.647, 9.862, 19.146], [9.199, 9.004, 23.082], [3.926, 0.623, 19.016], [5.703, 5.192, 24.605], [7.555, 2.216, 20.551], [0.449, 7.294, 20.473], [7.448, 7.592, 22.598], [0.452, 6.339, 24.182], [0.447, 7.591, 22.597], [9.2, 7.633, 24.555], [3.19, 7.813, 15.274], [2.178, 9.973, 19.218], [5.702, 10.442, 24.604], [2.153, 4.754, 18.938], [5.504, 9.678, 17.096], [2.088, 3.507, 20.786], [5.683, 8.765, 20.953], [2.197, 7.632, 24.557], [2.414, 6.143, 20.386], [2.199, 9.003, 23.083], [7.452, 6.339, 24.181], [3.945, 7.591, 22.598], [9.164, 1.006, 20.561], [0.45, 1.089, 24.179], [0.45, 10.116, 22.791], [0.502, 2.035, 20.445], [0.538, 8.573, 18.988], [2.216, 0.966, 20.79], [8.509, 0.672, 15.049], [0.446, 2.34, 22.595], [7.578, 3.398, 18.978], [7.629, 6.058, 18.762], [9.138, 4.796, 19.235], [7.484, 7.376, 20.422], [9.2, 10.442, 24.605], [3.943, 2.34, 22.596], [4.21, 8.183, 16.944], [0.452, 4.868, 22.792], [2.201, 10.441, 24.606], [5.675, 3.419, 20.936], [5.697, 2.384, 24.55], [3.845, 3.575, 18.946], [3.99, 7.333, 20.622], [2.203, 5.191, 24.607], [3.95, 1.09, 24.18], [9.197, 2.384, 24.551], [3.95, 4.867, 22.792], [5.698, 7.633, 24.553], [9.2, 3.754, 23.079], [0.761, 6.939, 15.318], [7.451, 1.09, 24.178], [3.949, 10.116, 22.792], [9.328, 3.533, 20.919], [0.442, 3.283, 18.668], [5.699, 9.004, 23.081], [3.917, 2.161, 20.408], [7.446, 2.343, 22.595], [5.617, 6.244, 20.365], [2.444, 5.937, 15.68], [9.201, 5.192, 24.605], [9.218, 8.681, 20.942], [7.451, 4.869, 22.789], [3.152, 6.168, 17.578], [9.349, 9.939, 19.122], [7.663, 9.93, 11.923], [2.544, 9.517, 17.167], [4.452, 1.436, 12.243], [7.266, 5.208, 15.158], [2.638, 0.38, 12.021], [0.629, 0.688, 18.883], [6.054, 0.985, 20.196], [0.394, 5.854, 18.955], [1.373, 9.209, 15.514], [0.313, 5.949, 13.354], [5.744, 6.796, 16.569], [7.432, 8.799, 18.955], [9.523, 2.039, 13.883], [6.15, 1.529, 15.948], [8.288, 0.83, 17.693], [8.578, 7.231, 16.432], [5.829, 4.599, 18.97], [4.267, 3.502, 12.788]]}, "structure_after_r2SCAN": {"cell_angstrom": [10.5, 10.5, 30.0], "elements": "Si O O Si Si O O O O Si O O O Si O Si O Si O O O O Si O Si Si Si Si O O Si O O O Si Si Si Si O O O O Si O O O Si O O O O O O O O Si O O O O O O O O O Si O Si O Si O Si O O O Hf O O Hf O Hf Hf Hf O O Hf Hf O Hf O O O Hf O Hf O O O O O Hf Hf O O Hf O Hf O O O O O O Hf Hf O O Hf O O O O O Hf O Hf O O O Hf O Hf O O O Hf Hf O O Hf O O O O Yb O O Yb O O O O O Yb Yb O O Yb Ba O Ba Yb O", "tags": "0111101011101010110111000111001100110100100001010011111111011110001000012122112121212112222112111121222122111121111221221211222222122112121121211111111111111111111", "positions_angstrom": [[6.169, 8.598, 8.775], [10.457, 0.212, 12.189], [10.296, 3.152, 10.065], [9.262, 10.183, 11.193], [0.878, 3.682, 17.039], [3.147, 6.063, 7.016], [1.659, 4.863, 11.186], [7.966, 6.501, 6.272], [5.511, 7.76, 10.006], [6.554, 9.408, 12.854], [10.753, 9.976, 16.718], [3.481, 0.656, 8.435], [10.194, 4.752, 17.125], [1.668, 5.991, 7.706], [5.16, 8.869, 12.173], [1.436, 3.488, 6.406], [2.926, 5.489, 13.701], [1.498, 0.759, 12.54], [7.749, 8.847, 8.966], [6.318, 4.178, 16.902], [5.255, 1.139, 10.416], [3.21, 7.25, 11.216], [9.06, 3.06, 6.752], [9.16, 4.525, 7.397], [2.323, 1.757, 8.623], [8.417, 4.489, 13.877], [8.2, 7.011, 12.703], [1.854, 6.495, 10.775], [2.502, 4.258, 5.393], [5.231, 5.897, 5.616], [8.819, 7.876, 9.715], [10.072, 4.395, 13.922], [0.892, 1.212, 9.145], [1.892, 6.64, 9.186], [4.78, 7.474, 11.414], [9.902, 0.866, 16.601], [6.396, 6.218, 6.76], [4.465, 5.026, 13.286], [6.425, 4.864, 7.697], [9.197, 1.808, 7.786], [7.887, 5.396, 12.655], [5.918, 7.503, 7.615], [6.14, 3.351, 7.12], [2.119, 2.193, 7.071], [5.834, 2.175, 8.189], [2.552, 2.865, 9.819], [3.899, 4.96, 6.043], [5.155, 6.105, 12.255], [10.445, 3.09, 5.812], [4.702, 3.563, 6.371], [8.047, 2.929, 13.865], [1.198, 2.42, 12.188], [0.71, 7.126, 11.656], [10.86, 2.279, 16.281], [6.019, 0.237, 13.61], [1.279, 3.338, 10.768], [9.464, 7.221, 13.676], [8.877, 0.921, 10.223], [7.493, 2.953, 6.237], [5.075, 5.325, 14.845], [8.23, 7.262, 11.094], [9.874, 9.006, 10.256], [1.458, 0.6, 14.161], [9.209, 6.753, 8.603], [0.376, 6.528, 6.785], [5.028, 0.92, 8.854], [7.099, 7.988, 13.474], [9.854, 1.72, 9.268], [5.696, 10.062, 8.354], [9.309, 6.097, 7.155], [1.32, 4.409, 7.766], [6.363, 5.406, 15.899], [8.371, 10.294, 22.751], [4.92, 8.658, 18.937], [3.117, 2.559, 24.517], [6.621, 3.93, 23.042], [2.242, 4.334, 16.442], [10.041, 6.395, 20.735], [4.873, 6.514, 24.144], [3.165, 8.902, 20.926], [3.121, 3.929, 23.044], [6.563, 10.02, 19.085], [10.12, 9.18, 23.044], [4.852, 0.791, 18.966], [6.624, 5.369, 24.568], [8.468, 2.348, 20.516], [1.349, 7.462, 20.461], [8.369, 7.768, 22.56], [1.373, 6.516, 24.144], [1.368, 7.768, 22.56], [10.121, 7.81, 24.518], [3.816, 7.973, 15.29], [3.082, 10.176, 19.213], [6.623, 10.619, 24.567], [3.02, 4.92, 18.997], [6.339, 9.74, 17.037], [2.948, 3.702, 20.794], [6.58, 8.953, 20.903], [3.118, 7.809, 24.52], [3.329, 6.336, 20.376], [3.12, 9.18, 23.046], [8.373, 6.515, 24.144], [4.866, 7.768, 22.561], [10.088, 1.177, 20.578], [1.371, 1.266, 24.142], [1.371, 10.293, 22.754], [1.401, 2.217, 20.437], [1.482, 8.742, 18.991], [3.15, 1.166, 20.748], [9.049, 0.835, 15.235], [1.367, 2.517, 22.558], [8.47, 3.591, 18.996], [8.482, 6.228, 18.77], [10.01, 4.98, 19.241], [8.365, 7.539, 20.408], [10.121, 10.618, 24.568], [4.864, 2.517, 22.558], [4.917, 8.349, 16.922], [1.373, 5.044, 22.755], [3.122, 10.618, 24.568], [6.594, 3.578, 20.912], [6.618, 2.56, 24.513], [4.718, 3.755, 18.994], [4.886, 7.54, 20.598], [3.124, 5.367, 24.569], [4.871, 1.266, 24.142], [10.118, 2.56, 24.514], [4.871, 5.044, 22.754], [6.619, 7.81, 24.516], [10.121, 3.931, 23.042], [1.336, 7.177, 15.354], [8.372, 1.267, 24.141], [4.87, 10.293, 22.754], [10.233, 3.702, 20.898], [1.306, 3.459, 18.651], [6.62, 9.181, 23.043], [4.865, 2.306, 20.385], [8.366, 2.52, 22.557], [6.493, 6.431, 20.347], [3.025, 6.126, 15.704], [10.122, 5.369, 24.568], [10.133, 8.842, 20.922], [8.372, 5.046, 22.752], [3.834, 6.336, 17.547], [10.264, 10.085, 19.147], [7.886, 9.879, 11.986], [3.333, 9.737, 17.138], [4.688, 1.432, 12.288], [7.818, 5.311, 15.157], [2.882, 0.388, 11.918], [1.524, 0.868, 18.893], [6.939, 1.138, 20.184], [1.284, 5.998, 19.006], [1.997, 9.359, 15.589], [0.75, 6.15, 13.47], [6.362, 6.874, 16.585], [8.333, 8.937, 18.93], [10.084, 2.183, 14.018], [6.64, 1.639, 15.882], [8.988, 1.001, 17.909], [9.06, 7.473, 16.441], [6.716, 4.758, 18.982], [4.621, 3.477, 12.932]]}, "run_times": ["melt and quench of 2 cells with the learned potential PET-MAD, 64 runs (163 atoms): 3,443 to 9,035 s each on 4 vCPUs (AMD EPYC, Intel Xeon).", "r²SCAN relaxation in VASP, 128 runs (163 atoms): 1,469 to 5,126 s each on 16 vCPUs (AMD EPYC, Intel Xeon).", "HSE06 single point in VASP, 4 runs (163 atoms): 1,320 to 2,649 s each on 16 vCPUs (AMD EPYC, Intel Xeon)."]}